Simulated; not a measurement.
{"formula": "Cu2InAlS4", "space_group": "I-4", "property": "lattice thermal conductivity", "of": {"temperature_K": 300}, "method": {"name": "the phonons' Boltzmann equation with three-phonon, four-phonon and isotope scattering, and wave-like tunnelling between branches, on forces from r²SCAN", "program": "The DFT code, phono3py 4.13 and FourPhonon 1.3, with our own scripts for the force constants", "known_error": "In our test of r²SCAN near 300 K on 44 crystals that are bonded in three dimensions, it lay typically 13% above single crystals' measured values and 50% above polycrystals', and one in ten was off by a factor of 2."}, "notes": ["In and Al are ordered here on sites with like surroundings, over which a real sample may mix them at random. The conductivity is the ordered model's. Scattering by disorder is left out, so the disordered alloy's may be several times lower, above all where it mixes unlike masses.", "The conductivity is a mean over directions, for the perfect lattice as it is at 0 K, whether or not that survives to this temperature.", "The force constants were fitted to the forces in 178 randomly displaced supercells, with Born charges found by perturbation theory with r²SCAN.", "The strongest bonds set the cubic forces' share, which says little of a loosely held atom.", "The carriers' medians are weighted by the heat that each mode carries, and that of the free path needn't be the product of the other two. These medians follow whichever modes still carry the heat, so more scattering can raise them.", "Branches are counted from the lowest at each wavevector.", "The phonons' mesh has 1,210 wavevectors, and a listed mode's share of the heat is that of all its equivalent wavevectors together. The modes nearest Γ also stand for the longer waves that the mesh misses, so their shares, and those of the lowest frequencies, depend on the mesh. The four-phonon rates are sampled at random, so the lifetime and share of a mode that is scattered mostly that way can be far off.", "Tunnelling between branches is in the conductivity, and is left out of the shares of the heat and of the medians.", "The grains' walls are taken to scatter every phonon. The values by axis within one grain have the bulk crystal's tunnelling.", "An element's sites are numbered in the order in which the structure lists them.", "Wavevectors q are in the reciprocal axes of the conventional cell.", "The remaining notes are on the crystal's structure and ground state.", "r²SCAN puts Cu's and Ag's filled d levels too high, so such a compound's gap is typically 0.6 to 1.1 eV too narrow, and can close."], "structure": {"cell": {"a": 5.406, "c": 10.805}, "sites": [["Cu", "2a", 0, 0, 0], ["Cu", "2c", 0, 0.5, 0.25], ["In", "2b", 0, 0, 0.5], ["Al", "2d", 0, 0.5, 0.75], ["S", "8g", 0.2319, 0.2399, 0.8674]], "relaxed_in": "r²SCAN", "starting_structure": "a calculated one from the Materials Project"}, "values": {"conductivity_W_per_m_K": 6.3, "conductivity_by_axis_W_per_m_K": {"a": 6.4, "b": 6.4, "c": 5.9}, "isotopically_pure_conductivity_W_per_m_K": 6.3, "conductivity_in_100_nm_grains_W_per_m_K": 2.6, "conductivity_by_axis_within_one_100_nm_grain_W_per_m_K": {"a": 2.6, "b": 2.6, "c": 2.4}, "frequency_below_which_heat_is_carried_in_100_nm_grains_cm-1": {"50%": 47, "90%": 71}, "percent_of_heat_by_the_lowest_three_branches_in_100_nm_grains": 91, "lattice_thermal_diffusivity_mm2_per_s": 3.3, "isochoric_heat_capacity_MJ_per_m3_K": 1.87, "heat_carriers": {"median_free_path_nm": 170, "median_speed_km_per_s": 2.6, "median_lifetime_ps": 54, "percent_of_heat_capacity_that_carries_half_the_heat": 0.35}, "frequency_below_which_heat_is_carried_cm-1": {"50%": 36, "90%": 59}, "percent_of_heat_by_frequency_cm-1": {"0 to 20": 19, "20 to 30": 19, "30 to 40": 19, "40 to 50": 22, "50 to 60": 12, "60 to 70": 5, "over 70": 4}, "percent_of_heat_by_branch": {"1": 39, "2": 35, "3": 22, "4": 0, "5": 1, "6": 1, "7 to 24": 2}, "modes_that_carry_the_most_heat": [{"branch": 3, "at": "q = (1/11, 0, 0)", "equivalent_wavevectors": 4, "frequency_cm-1": 28, "speed_km_per_s": 4.9, "lifetime_ps": 100, "percent_of_heat": 6.1}, {"branch": 2, "at": "q = (1/11, 0, 0)", "equivalent_wavevectors": 4, "frequency_cm-1": 18, "speed_km_per_s": 3.1, "lifetime_ps": 250, "percent_of_heat": 5.8}, {"branch": 3, "at": "q = (1/11, 0, 1/5)", "equivalent_wavevectors": 8, "frequency_cm-1": 45, "speed_km_per_s": 5.0, "lifetime_ps": 47, "percent_of_heat": 5.3}, {"branch": 1, "at": "q = (1/11, 0, 1/5)", "equivalent_wavevectors": 8, "frequency_cm-1": 17, "speed_km_per_s": 2.0, "lifetime_ps": 210, "percent_of_heat": 4.0}, {"branch": 1, "at": "q = (1/11, 0, 0)", "equivalent_wavevectors": 4, "frequency_cm-1": 17, "speed_km_per_s": 2.9, "lifetime_ps": 160, "percent_of_heat": 3.3}, {"branch": 3, "at": "q = (0, 0, 1/5)", "equivalent_wavevectors": 2, "frequency_cm-1": 31, "speed_km_per_s": 4.9, "lifetime_ps": 85, "percent_of_heat": 2.9}, {"branch": 3, "at": "q = (1/11, 1/11, 0)", "equivalent_wavevectors": 4, "frequency_cm-1": 42, "speed_km_per_s": 5.0, "lifetime_ps": 53, "percent_of_heat": 2.8}, {"branch": 1, "at": "q = (1/11, 1/11, 1/5)", "equivalent_wavevectors": 8, "frequency_cm-1": 24, "speed_km_per_s": 2.3, "lifetime_ps": 120, "percent_of_heat": 2.7}], "heat_capacity_weighted_anharmonic_linewidth_percent_of_frequency": 3.6, "cubic_forces_at_classical_thermal_displacements_percent_of_harmonic": 21, "four_phonon_percent_of_heat_carrying_phonons_scattering": 16, "tunnelling_percent_of_conductivity": 2}, "ground_state": {"method": "r²SCAN", "program": "dft", "energy_above_hull_meV_per_atom": 5, "magnetic_order": "none"}, "notes_on_the_results": {"notes": ["The conductivity would be 19% higher without four-phonon scattering, and unchanged in the relaxation-time approximation.", "Our own correction for the longest sound waves, which phono3py's mesh samples poorly, gives 17% of the conductivity.", "Tunnelling isn't calculated again for the mean values without four-phonon scattering, with one isotope of each element and in grains, but is held at 0.13 W/(m K).", "By the fitted force constants, the lowest optical mode at Γ is 75 cm⁻¹, moving the atoms mostly perpendicular to c, with 70% of its kinetic energy on Cu (47% on Cu2 and 23% on Cu1), 15% on In and 14% on S; and the lowest mode of the waves that double the cell, at q = (1/2, 1/2, 0), is 60 cm⁻¹, moving the atoms mostly perpendicular to c, with 45% of its kinetic energy on In, 36% on Cu (36% on Cu1) and 18% on S.", "A separate calculation of its harmonic spectrum, by frozen waves, found no imaginary mode at its own wavevectors."]}, "run_times": {"this_property": ["Drawing of randomly displaced supercells: 2 s on 4 vCPUs (AMD EPYC).", "r²SCAN single point, 78 runs: from 8 s (40 atoms, 9 k-points) to 18 s (40 atoms, 24 k-points) on 16 vCPUs (AMD EPYC), summing to 15 min.", "r²SCAN single point, 104 runs: from 12 s (24 atoms, 12 k-points) to 30 s (32 atoms, 12 k-points) on 4 vCPUs (AMD EPYC), summing to 37 min.", "r²SCAN DFPT permittivity and Born charges with their ground state (8 atoms, 128 k-points, further k-points of its own for the field's response): 34 s on 16 vCPUs (AMD EPYC).", "phono3py and FourPhonon, phonon Boltzmann transport with three-phonon scattering and randomly sampled four-phonon processes, after a fit of force constants to given forces (8 atoms, 1,210 three-phonon q-points): 3.9 min on 16 vCPUs (AMD EPYC).", "Together these used 7.6 vCPU-hours."]}}